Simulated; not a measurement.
{"material": "amorphous Hf₀.₈P₀.₂O₂.₁ on Ge", "family": "amorphous insulators on silicon, germanium and other cubic channels", "design": {"channel": "Ge", "host": "Hf", "guest": "P", "share": 0.2, "nitrogen": 0}, "what": "one periodic stack of amorphous Hf₀.₈P₀.₂O₂.₁ and Ge(001), with two interfaces", "formula": "Hf32Ge88O100P8", "method": "A stack is periodic, with two abrupt interfaces on Ge(001), and has no native oxide, interlayer, hydrogen or fixed charge. The insulator has just enough extra anions to take the electrons of the faces' cut bonds. The insulator was melted and quenched between the faces by the learned potential PET-MAD, with every mass set to 25 u, under restraints that keep the channel whole, its back bonds free of anions, the anions apart and the film unpolarised. Then r²SCAN relaxed it for up to about eight steps at one k-point, with the channel's inner planes held, and lined up the two sides by the potentials at their atoms. The insulator's edges are medians over 6 cells of the glass alone, which PET-MAD quenched and r²SCAN relaxed. They are from PBE0 with 1/ε∞ of exact exchange, in one snapshot of PET-MAD's zero-point and 300 K vibrations. The channel's edges are HSE06's at r²SCAN's lattice, with the valence edge raised as spin–orbit coupling raises r²SCAN's. The code is our DFT code, but for the channel's lattice and spin–orbit shift and the glass's ε∞, which are VASP's.", "check_against_measurements": {"summary": "This method failed its check, against internal photoemission from one group on 12 channels and photoemission from seven groups on silicon. Between channels, a change in the insulator's conduction edge over the channel's valence edge was 0.68 eV off (root mean square), where 0.5 was allowed and predicting no change gives 0.70. A change of insulator was 0.69 eV off for electrons, against 0.64, and 0.87 for holes, against 0.92. Without silica, both were about twice as far off as predicting no change. Against internal photoemission, the conduction edges of insulators other than silica lay 0.5 eV too low on silicon, on average, and 0.5 eV too high on germanium. Barriers for holes were 0.7 eV too high on average, and Al₂O₃'s and HfO₂'s on silicon 0.9 to 2.3 eV too high. Nine of the alloy channels weren't compared, SiGe among them. The channel's gap, which the barrier for electrons subtracts, is unchecked, as are the density, the permittivity and the bonds.", "properties": {}}, "caveats": ["The potential feels no long-range field, and it sets where the ions near the interface end up, and so the interface's dipole. Melting eight pairs again in r²SCAN moved their mean barriers by up to 0.7 eV, and the standard errors leave that out.", "A stack has a gap if r²SCAN gives it over 0.3 eV at its one k-point. The others are averaged in, and the mean is unsound if they are the majority.", "By our own rule, a cell is partly crystallised if its cations' strongest Bragg peak is over half a perfect crystal's. Glassy ones have 0.15 to 0.4 of it, and some lie between.", "The hybrid's gaps of these glasses can miss those of real films by about 2 eV either way. Silica's is 9.9 eV against a measured 8.9 (Afanas'ev and Stesmans, 2000)."], "against_photoemission": "This very pair wasn't compared. In the check's HfO₂ on Ge, the insulator's conduction edge over the channel's valence edge is 0.52 eV above one group's measured value, and the barrier for holes is within 0.1 eV of what follows from that group's gap of the insulator. This design may miss by another amount.", "this_stack": {"electron_barrier_ev": 2.723, "hole_barrier_ev": 3.616, "r2scan_gap_at_one_k_point_ev": 0.831}, "mean_of_all_stacks": {"electron_barrier_ev": 3.07, "hole_barrier_ev": 3.269, "percent_with_a_gap": 90.0}, "partly_crystallised": false, "strongest_bragg_peak_of_the_cations": 0.183, "mean_atom_of_the_channel_faces": {"bonds_to_insulator_anions": 2.188, "bonds_to_insulator_cations": 0.062, "bonds_along_the_face": 0.0, "share_with_under_four_bonds": 0.0}, "largest_force_left_ev_angstrom": 0.126, "quench_ps": 13.8, "structure_from_learned_potential": {"lattice_angstrom": [[11.361, 0.0, 0.0], [0.0, 11.361, 0.0], [0.0, 0.0, 34.29]], "sites_fractional": [["Ge", 0.0202, 0.0104, 0.4164], ["Ge", 0.2234, 0.2229, 0.4139], ["Ge", 0.9923, 0.482, 0.4172], ["Ge", 0.2664, 0.7837, 0.4086], ["Ge", 0.4868, 0.9895, 0.401], ["Ge", 0.7664, 0.2881, 0.4239], ["Ge", 0.5091, 0.5344, 0.4225], ["Ge", 0.7135, 0.7511, 0.4197], ["Ge", 0.1176, 0.3688, 0.3729], ["Ge", 0.3645, 0.1304, 0.3688], ["Ge", 0.1203, 0.8843, 0.3691], ["Ge", 0.3736, 0.6243, 0.3724], ["Ge", 0.6215, 0.3856, 0.3783], ["Ge", 0.8675, 0.1291, 0.3807], ["Ge", 0.626, 0.8686, 0.3672], ["Ge", 0.8669, 0.6277, 0.3807], ["Ge", 0.9929, 0.2436, 0.3331], ["Ge", 0.2484, 0.0014, 0.3285], ["Ge", 0.9936, 0.7459, 0.3341], ["Ge", 0.2459, 0.4973, 0.3327], ["Ge", 0.5029, 0.2564, 0.3334], ["Ge", 0.7537, 0.0049, 0.3332], ["Ge", 0.4962, 0.7448, 0.3295], ["Ge", 0.7497, 0.5033, 0.3344], ["Ge", 0.125, 0.125, 0.2899], ["Ge", 0.375, 0.375, 0.2899], ["Ge", 0.125, 0.625, 0.2899], ["Ge", 0.375, 0.875, 0.2899], ["Ge", 0.625, 0.125, 0.2899], ["Ge", 0.875, 0.375, 0.2899], ["Ge", 0.625, 0.625, 0.2899], ["Ge", 0.875, 0.875, 0.2899], ["Ge", 0.0, 0.0, 0.2485], ["Ge", 0.25, 0.25, 0.2485], ["Ge", 0.0, 0.5, 0.2485], ["Ge", 0.25, 0.75, 0.2485], ["Ge", 0.5, 0.0, 0.2485], ["Ge", 0.75, 0.25, 0.2485], ["Ge", 0.5, 0.5, 0.2485], ["Ge", 0.75, 0.75, 0.2485], ["Ge", 0.125, 0.375, 0.2071], ["Ge", 0.375, 0.125, 0.2071], ["Ge", 0.125, 0.875, 0.2071], ["Ge", 0.375, 0.625, 0.2071], ["Ge", 0.625, 0.375, 0.2071], ["Ge", 0.875, 0.125, 0.2071], ["Ge", 0.625, 0.875, 0.2071], ["Ge", 0.875, 0.625, 0.2071], ["Ge", 0.0, 0.25, 0.1657], ["Ge", 0.25, 0.0, 0.1657], ["Ge", 0.0, 0.75, 0.1657], ["Ge", 0.25, 0.5, 0.1657], ["Ge", 0.5, 0.25, 0.1657], ["Ge", 0.75, 0.0, 0.1657], ["Ge", 0.5, 0.75, 0.1657], ["Ge", 0.75, 0.5, 0.1657], ["Ge", 0.125, 0.125, 0.1242], ["Ge", 0.375, 0.375, 0.1242], ["Ge", 0.125, 0.625, 0.1242], ["Ge", 0.375, 0.875, 0.1242], ["Ge", 0.625, 0.125, 0.1242], ["Ge", 0.875, 0.375, 0.1242], ["Ge", 0.625, 0.625, 0.1242], ["Ge", 0.875, 0.875, 0.1242], ["Ge", 0.9983, 0.0051, 0.0819], ["Ge", 0.2434, 0.2553, 0.0825], ["Ge", 0.0047, 0.5021, 0.083], ["Ge", 0.2454, 0.7493, 0.0817], ["Ge", 0.5018, 0.0003, 0.0828], ["Ge", 0.7526, 0.2439, 0.0821], ["Ge", 0.5052, 0.4976, 0.0814], ["Ge", 0.753, 0.746, 0.0823], ["Ge", 0.1274, 0.385, 0.0385], ["Ge", 0.3695, 0.1254, 0.0451], ["Ge", 0.1171, 0.8742, 0.0398], ["Ge", 0.3693, 0.6181, 0.0419], ["Ge", 0.6298, 0.368, 0.0394], ["Ge", 0.8586, 0.1073, 0.0381], ["Ge", 0.6254, 0.8715, 0.0418], ["Ge", 0.8926, 0.6338, 0.0419], ["Ge", 0.9772, 0.2662, 0.0055], ["Ge", 0.2667, 0.987, 0.0018], ["Ge", 0.987, 0.7789, 0.9879], ["Ge", 0.2825, 0.4795, 0.9939], ["Ge", 0.4765, 0.2547, 0.0023], ["Ge", 0.7366, 0.9412, 0.9844], ["Ge", 0.4748, 0.7631, 0.0026], ["Ge", 0.7835, 0.4839, 0.0044], ["O", 0.6365, 0.8763, 0.9489], ["O", 0.8861, 0.3791, 0.9782], ["O", 0.9615, 0.2174, 0.895], ["O", 0.5167, 0.1713, 0.8829], ["O", 0.2419, 0.18, 0.549], ["O", 0.9289, 0.384, 0.6881], ["O", 0.0644, 0.2076, 0.9676], ["Hf", 0.7026, 0.8579, 0.5173], ["O", 0.4121, 0.048, 0.4942], ["O", 0.7841, 0.7256, 0.818], ["O", 0.8642, 0.0329, 0.5817], ["O", 0.8821, 0.1279, 0.8135], ["Hf", 0.568, 0.1193, 0.4856], ["O", 0.1895, 0.7925, 0.8398], ["O", 0.9324, 0.0888, 0.7348], ["O", 0.669, 0.5384, 0.7166], ["Hf", 0.4613, 0.2328, 0.782], ["O", 0.1, 0.5339, 0.4494], ["O", 0.3978, 0.3259, 0.8243], ["O", 0.2437, 0.6306, 0.7908], ["O", 0.2052, 0.9385, 0.5143], ["Hf", 0.7145, 0.6496, 0.6757], ["Hf", 0.219, 0.5916, 0.4888], ["Hf", 0.6423, 0.5813, 0.5752], ["O", 0.3175, 0.6744, 0.7006], ["O", 0.4425, 0.054, 0.7187], ["Hf", 0.5785, 0.0407, 0.8431], ["O", 0.7002, 0.934, 0.8131], ["Hf", 0.3909, 0.9379, 0.9204], ["O", 0.8844, 0.8905, 0.7783], ["Hf", 0.6933, 0.4218, 0.7547], ["O", 0.3101, 0.1962, 0.7507], ["O", 0.2408, 0.2523, 0.8961], ["O", 0.25, 0.4443, 0.5187], ["O", 0.6947, 0.2602, 0.4704], ["O", 0.6825, 0.0028, 0.7328], ["O", 0.8394, 0.8229, 0.9723], ["P", 0.2899, 0.7117, 0.8235], ["Hf", 0.8907, 0.2049, 0.6922], ["P", 0.814, 0.8561, 0.815], ["O", 0.509, 0.1571, 0.9629], ["Hf", 0.0587, 0.8443, 0.5044], ["P", 0.9257, 0.916, 0.5753], ["Hf", 0.4975, 0.8599, 0.6021], ["O", 0.3702, 0.8081, 0.8061], ["O", 0.3716, 0.9369, 0.5717], ["O", 0.4965, 0.7924, 0.7212], ["O", 0.6235, 0.1636, 0.7994], ["Hf", 0.3593, 0.8804, 0.49], ["O", 0.0484, 0.0058, 0.8931], ["Hf", 0.1384, 0.8485, 0.8986], ["Hf", 0.8716, 0.3603, 0.9118], ["O", 0.8939, 0.8434, 0.6112], ["Hf", 0.8981, 0.0698, 0.8646], ["O", 0.3928, 0.554, 0.4588], ["O", 0.2542, 0.1083, 0.6866], ["O", 0.1724, 0.0321, 0.6257], ["O", 0.3762, 0.358, 0.9811], ["O", 0.8769, 0.4728, 0.7525], ["Hf", 0.2228, 0.0211, 0.5679], ["P", 0.967, 0.6231, 0.9151], ["Hf", 0.5708, 0.9392, 0.6974], ["O", 0.7678, 0.0731, 0.9601], ["O", 0.0516, 0.6951, 0.8906], ["O", 0.2511, 0.9837, 0.7487], ["O", 0.798, 0.1065, 0.6578], ["O", 0.215, 0.7737, 0.4578], ["P", 0.1332, 0.0649, 0.6665], ["O", 0.8827, 0.892, 0.8518], ["Hf", 0.721, 0.5808, 0.8484], ["O", 0.5306, 0.8318, 0.5], ["O", 0.7269, 0.0818, 0.8785], ["O", 0.7132, 0.3095, 0.9292], ["P", 0.4365, 0.7262, 0.6867], ["O", 0.3901, 0.8903, 0.9831], ["Hf", 0.0434, 0.9544, 0.7534], ["O", 0.3822, 0.8914, 0.4286], ["O", 0.0704, 0.5253, 0.7212], ["P", 0.9368, 0.4964, 0.7135], ["Hf", 0.6863, 0.7089, 0.936], ["Hf", 0.6491, 0.1567, 0.9272], ["O", 0.513, 0.9269, 0.8815], ["O", 0.8012, 0.4406, 0.8678], ["O", 0.6806, 0.0298, 0.5135], ["O", 0.253, 0.0395, 0.9515], ["O", 0.5717, 0.6844, 0.434], ["O", 0.0887, 0.7865, 0.7449], ["Hf", 0.6293, 0.3898, 0.5103], ["P", 0.3144, 0.083, 0.727], ["O", 0.0527, 0.1714, 0.6664], ["O", 0.0871, 0.9657, 0.6914], ["O", 0.45, 0.4518, 0.9013], ["O", 0.8855, 0.6042, 0.6924], ["O", 0.6557, 0.5004, 0.8048], ["O", 0.5209, 0.6381, 0.6699], ["Hf", 0.5132, 0.6452, 0.4979], ["O", 0.6101, 0.4991, 0.4661], ["O", 0.3509, 0.7063, 0.5125], ["O", 0.5393, 0.3406, 0.7487], ["O", 0.7282, 0.5877, 0.6247], ["O", 0.7199, 0.5704, 0.9676], ["O", 0.0799, 0.8477, 0.9523], ["O", 0.3076, 0.7891, 0.9146], ["O", 0.5067, 0.6889, 0.9565], ["O", 0.1106, 0.0012, 0.8043], ["O", 0.7721, 0.2542, 0.7365], ["Hf", 0.2748, 0.9618, 0.8179], ["O", 0.4194, 0.0637, 0.8132], ["O", 0.0934, 0.6832, 0.5161], ["O", 0.6618, 0.8887, 0.5793], ["O", 0.7227, 0.4327, 0.5543], ["O", 0.5757, 0.9917, 0.6407], ["O", 0.5804, 0.0737, 0.4306], ["O", 0.3449, 0.6362, 0.855], ["O", 0.1261, 0.1148, 0.4337], ["Hf", 0.1799, 0.6515, 0.7367], ["O", 0.8844, 0.3846, 0.4396], ["Hf", 0.3984, 0.3035, 0.8798], ["O", 0.4152, 0.8281, 0.6568], ["Hf", 0.1302, 0.1446, 0.9199], ["Hf", 0.3173, 0.2899, 0.512], ["O", 0.0589, 0.9255, 0.5653], ["O", 0.2707, 0.9853, 0.8776], ["O", 0.7577, 0.8183, 0.4627], ["Hf", 0.7517, 0.9625, 0.6275], ["O", 0.5143, 0.5094, 0.5364], ["O", 0.9947, 0.9212, 0.4572], ["O", 0.8394, 0.6593, 0.9025], ["O", 0.2822, 0.5602, 0.9499], ["O", 0.6774, 0.6783, 0.5284], ["O", 0.4972, 0.2689, 0.5154], ["O", 0.7075, 0.8322, 0.6705], ["O", 0.6038, 0.6471, 0.8882], ["O", 0.5113, 0.6966, 0.5889], ["Hf", 0.4047, 0.6137, 0.912], ["O", 0.9921, 0.493, 0.9095], ["Hf", 0.7706, 0.1058, 0.7684], ["O", 0.9823, 0.6403, 0.9597], ["O", 0.8878, 0.8556, 0.5354], ["O", 0.2928, 0.2706, 0.4565]]}, "structure_after_r2scan": {"lattice_angstrom": [[11.361, 0.0, 0.0], [0.0, 11.361, 0.0], [0.0, 0.0, 34.29]], "sites_fractional": [["Ge", 0.0224, 0.0102, 0.4153], ["Ge", 0.2252, 0.2224, 0.4125], ["Ge", 0.9955, 0.4805, 0.4157], ["Ge", 0.2668, 0.783, 0.4071], ["Ge", 0.4884, 0.9879, 0.3992], ["Ge", 0.7712, 0.2874, 0.4217], ["Ge", 0.5117, 0.5321, 0.4197], ["Ge", 0.718, 0.7482, 0.4178], ["Ge", 0.12, 0.3686, 0.372], ["Ge", 0.3658, 0.1295, 0.3684], ["Ge", 0.121, 0.8844, 0.3685], ["Ge", 0.3746, 0.6241, 0.3722], ["Ge", 0.625, 0.3848, 0.3777], ["Ge", 0.8688, 0.1268, 0.3809], ["Ge", 0.6281, 0.8677, 0.3666], ["Ge", 0.8701, 0.6266, 0.3802], ["Ge", 0.9937, 0.2424, 0.3325], ["Ge", 0.249, 0.0014, 0.3278], ["Ge", 0.9941, 0.746, 0.333], ["Ge", 0.2473, 0.498, 0.3318], ["Ge", 0.5037, 0.2561, 0.3326], ["Ge", 0.7544, 0.0054, 0.3322], ["Ge", 0.4961, 0.7446, 0.3289], ["Ge", 0.7514, 0.5038, 0.3335], ["Ge", 0.125, 0.125, 0.2899], ["Ge", 0.375, 0.375, 0.2899], ["Ge", 0.125, 0.625, 0.2899], ["Ge", 0.375, 0.875, 0.2899], ["Ge", 0.625, 0.125, 0.2899], ["Ge", 0.875, 0.375, 0.2899], ["Ge", 0.625, 0.625, 0.2899], ["Ge", 0.875, 0.875, 0.2899], ["Ge", 0.0, 0.0, 0.2485], ["Ge", 0.25, 0.25, 0.2485], ["Ge", 0.0, 0.5, 0.2485], ["Ge", 0.25, 0.75, 0.2485], ["Ge", 0.5, 0.0, 0.2485], ["Ge", 0.75, 0.25, 0.2485], ["Ge", 0.5, 0.5, 0.2485], ["Ge", 0.75, 0.75, 0.2485], ["Ge", 0.125, 0.375, 0.2071], ["Ge", 0.375, 0.125, 0.2071], ["Ge", 0.125, 0.875, 0.2071], ["Ge", 0.375, 0.625, 0.2071], ["Ge", 0.625, 0.375, 0.2071], ["Ge", 0.875, 0.125, 0.2071], ["Ge", 0.625, 0.875, 0.2071], ["Ge", 0.875, 0.625, 0.2071], ["Ge", 0.0, 0.25, 0.1657], ["Ge", 0.25, 0.0, 0.1657], ["Ge", 0.0, 0.75, 0.1657], ["Ge", 0.25, 0.5, 0.1657], ["Ge", 0.5, 0.25, 0.1657], ["Ge", 0.75, 0.0, 0.1657], ["Ge", 0.5, 0.75, 0.1657], ["Ge", 0.75, 0.5, 0.1657], ["Ge", 0.125, 0.125, 0.1242], ["Ge", 0.375, 0.375, 0.1242], ["Ge", 0.125, 0.625, 0.1242], ["Ge", 0.375, 0.875, 0.1242], ["Ge", 0.625, 0.125, 0.1242], ["Ge", 0.875, 0.375, 0.1242], ["Ge", 0.625, 0.625, 0.1242], ["Ge", 0.875, 0.875, 0.1242], ["Ge", 0.9998, 0.0046, 0.0817], ["Ge", 0.2446, 0.2529, 0.0828], ["Ge", 0.0062, 0.5011, 0.0832], ["Ge", 0.2451, 0.7499, 0.0819], ["Ge", 0.5029, 0.9973, 0.0829], ["Ge", 0.7535, 0.2426, 0.0825], ["Ge", 0.5054, 0.498, 0.0819], ["Ge", 0.7544, 0.7442, 0.0825], ["Ge", 0.1272, 0.3817, 0.0385], ["Ge", 0.3699, 0.1215, 0.045], ["Ge", 0.1174, 0.8726, 0.0383], ["Ge", 0.3684, 0.617, 0.0421], ["Ge", 0.6307, 0.3676, 0.0404], ["Ge", 0.8582, 0.1053, 0.0381], ["Ge", 0.6265, 0.8673, 0.0409], ["Ge", 0.8916, 0.6294, 0.0415], ["Ge", 0.978, 0.261, 0.0065], ["Ge", 0.272, 0.9815, 0.0009], ["Ge", 0.9849, 0.7675, 0.9887], ["Ge", 0.285, 0.4744, 0.9953], ["Ge", 0.4797, 0.2536, 0.005], ["Ge", 0.738, 0.9347, 0.9838], ["Ge", 0.4761, 0.7577, 0.0024], ["Ge", 0.7835, 0.4792, 0.0047], ["O", 0.6364, 0.8749, 0.9471], ["O", 0.8842, 0.3721, 0.9781], ["O", 0.9624, 0.2073, 0.8957], ["O", 0.512, 0.1437, 0.8859], ["O", 0.2486, 0.1704, 0.5485], ["O", 0.9373, 0.3696, 0.6886], ["O", 0.0655, 0.2026, 0.9681], ["Hf", 0.7088, 0.8541, 0.5156], ["O", 0.4194, 0.0409, 0.4935], ["O", 0.7937, 0.7107, 0.8188], ["O", 0.8739, 0.0216, 0.5812], ["O", 0.8876, 0.1124, 0.816], ["Hf", 0.5734, 0.1159, 0.4844], ["O", 0.1928, 0.7754, 0.8402], ["O", 0.9428, 0.0735, 0.7367], ["O", 0.6792, 0.5137, 0.7141], ["Hf", 0.4694, 0.2123, 0.7817], ["O", 0.1051, 0.5287, 0.4482], ["O", 0.408, 0.3031, 0.825], ["O", 0.2412, 0.6078, 0.7925], ["O", 0.2161, 0.9297, 0.5145], ["Hf", 0.7219, 0.6311, 0.6746], ["Hf", 0.2253, 0.5842, 0.4876], ["Hf", 0.6495, 0.5744, 0.5733], ["O", 0.3297, 0.6642, 0.7028], ["O", 0.4576, 0.0354, 0.7213], ["Hf", 0.5827, 0.02, 0.8438], ["O", 0.7086, 0.9172, 0.8137], ["Hf", 0.3953, 0.9236, 0.9187], ["O", 0.8947, 0.8749, 0.7796], ["Hf", 0.7022, 0.4055, 0.7548], ["O", 0.3186, 0.1786, 0.7487], ["O", 0.2422, 0.24, 0.8953], ["O", 0.2572, 0.437, 0.5174], ["O", 0.6977, 0.2569, 0.4678], ["O", 0.6988, 0.9845, 0.733], ["O", 0.837, 0.8129, 0.9715], ["P", 0.2905, 0.6921, 0.8239], ["Hf", 0.9044, 0.1906, 0.6941], ["P", 0.8235, 0.8411, 0.8162], ["O", 0.5197, 0.1577, 0.9662], ["Hf", 0.0687, 0.8378, 0.5024], ["P", 0.9338, 0.9045, 0.5736], ["Hf", 0.5078, 0.8544, 0.6037], ["O", 0.3704, 0.7843, 0.804], ["O", 0.3793, 0.9341, 0.5756], ["O", 0.5167, 0.7709, 0.7233], ["O", 0.6296, 0.1428, 0.7999], ["Hf", 0.3665, 0.8746, 0.4877], ["O", 0.0534, 0.9967, 0.8939], ["Hf", 0.1403, 0.8368, 0.8996], ["Hf", 0.8735, 0.3498, 0.9128], ["O", 0.9027, 0.829, 0.6088], ["Hf", 0.8987, 0.0571, 0.8674], ["O", 0.3959, 0.5529, 0.4566], ["O", 0.2743, 0.0801, 0.6846], ["O", 0.1708, 0.0263, 0.6249], ["O", 0.3785, 0.3535, 0.983], ["O", 0.8854, 0.4611, 0.7526], ["Hf", 0.2296, 0.0124, 0.5677], ["P", 0.9678, 0.6128, 0.9155], ["Hf", 0.5856, 0.9205, 0.6984], ["O", 0.7781, 0.0632, 0.9584], ["O", 0.0527, 0.6848, 0.891], ["O", 0.2613, 0.9648, 0.7479], ["O", 0.8189, 0.0901, 0.6587], ["O", 0.2179, 0.7709, 0.4567], ["P", 0.145, 0.0525, 0.6673], ["O", 0.8899, 0.879, 0.8532], ["Hf", 0.7242, 0.5683, 0.8491], ["O", 0.5376, 0.8262, 0.4979], ["O", 0.7257, 0.0659, 0.879], ["O", 0.7136, 0.298, 0.9274], ["P", 0.4505, 0.711, 0.6888], ["O", 0.3938, 0.8847, 0.9822], ["Hf", 0.0528, 0.9374, 0.7531], ["O", 0.3845, 0.8885, 0.4267], ["O", 0.0785, 0.5119, 0.7206], ["P", 0.9446, 0.4829, 0.7134], ["Hf", 0.6873, 0.7036, 0.9361], ["Hf", 0.6516, 0.1448, 0.9284], ["O", 0.5115, 0.8991, 0.8781], ["O", 0.8041, 0.4291, 0.8682], ["O", 0.687, 0.0256, 0.5116], ["O", 0.2552, 0.0291, 0.95], ["O", 0.5773, 0.6805, 0.4315], ["O", 0.1007, 0.7692, 0.7448], ["Hf", 0.6334, 0.3854, 0.5079], ["P", 0.3274, 0.0627, 0.7266], ["O", 0.073, 0.1642, 0.6723], ["O", 0.0955, 0.9519, 0.691], ["O", 0.4499, 0.4356, 0.9013], ["O", 0.8933, 0.589, 0.6915], ["O", 0.6643, 0.4893, 0.8042], ["O", 0.528, 0.6202, 0.6702], ["Hf", 0.5193, 0.6407, 0.4957], ["O", 0.6112, 0.4954, 0.4644], ["O", 0.3573, 0.7013, 0.5105], ["O", 0.5493, 0.3219, 0.7495], ["O", 0.7338, 0.5708, 0.6237], ["O", 0.7202, 0.5639, 0.9671], ["O", 0.078, 0.836, 0.9524], ["O", 0.3084, 0.7761, 0.9152], ["O", 0.5089, 0.6829, 0.9562], ["O", 0.1202, 0.9836, 0.8034], ["O", 0.7835, 0.2379, 0.7382], ["Hf", 0.2824, 0.9414, 0.8174], ["O", 0.4258, 0.0434, 0.8124], ["O", 0.1014, 0.6772, 0.5151], ["O", 0.6685, 0.8858, 0.5789], ["O", 0.7306, 0.4297, 0.5508], ["O", 0.591, 0.9822, 0.6428], ["O", 0.5817, 0.0693, 0.4297], ["O", 0.3483, 0.6199, 0.8556], ["O", 0.1268, 0.1161, 0.4322], ["Hf", 0.19, 0.634, 0.7374], ["O", 0.8873, 0.3836, 0.4377], ["Hf", 0.4019, 0.2847, 0.8805], ["O", 0.4333, 0.8175, 0.6602], ["Hf", 0.1305, 0.1372, 0.9207], ["Hf", 0.3216, 0.2815, 0.5112], ["O", 0.0667, 0.915, 0.5636], ["O", 0.2755, 0.969, 0.8764], ["O", 0.763, 0.8134, 0.4612], ["Hf", 0.7639, 0.9503, 0.6274], ["O", 0.5209, 0.5069, 0.5353], ["O", 0.0017, 0.9222, 0.4569], ["O", 0.8405, 0.6489, 0.9024], ["O", 0.2852, 0.5499, 0.9501], ["O", 0.6833, 0.6755, 0.5276], ["O", 0.5009, 0.2649, 0.5137], ["O", 0.7186, 0.8151, 0.6693], ["O", 0.6066, 0.6335, 0.8886], ["O", 0.5217, 0.6927, 0.5897], ["Hf", 0.4081, 0.5989, 0.9125], ["O", 0.993, 0.4829, 0.9095], ["Hf", 0.7809, 0.0888, 0.77], ["O", 0.9814, 0.6294, 0.9599], ["O", 0.8946, 0.8483, 0.5334], ["O", 0.2976, 0.2645, 0.4556]]}, "definitions": "The barrier for holes is the channel's valence edge less the insulator's, and that for electrons is the insulator's conduction edge less the channel's. By our own rule, the glass's valence edge passes over one filled level for every 20 anions, which in oxides usually puts it 0.2 to 0.7 eV under the highest, and with nitrogen can put it further. Its conduction edge passes over up to as many empty levels that are spread over fewer than ten atoms.", "run_times": ["r²SCAN and HSE06 on the channel's crystal in our DFT code (8 atoms): 44 s on 16 vCPUs (Intel Xeon).", "melt, quench and vibrations of the glass with PET-MAD, 6 runs (93 atoms): 1,009 to 1,897 s each on 4 vCPUs (AMD EPYC, Intel Xeon).", "r²SCAN relaxation of the glass in our DFT code, 6 runs (93 atoms): 113 to 845 s each on 16 vCPUs (AMD EPYC).", "levels of the glass in our DFT code, once with HSE06 and twice with dielectric-dependent PBE0, 6 runs (93 atoms): 370 to 1,429 s each on 16 vCPUs (AMD EPYC, Intel Xeon).", "melt and quench of the insulator on the channel with PET-MAD, 10 runs (228 atoms): 677 to 1,354 s each on 16 vCPUs (AMD EPYC, Intel Xeon).", "r²SCAN relaxation of the stack in our DFT code, 10 runs (228 atoms): 340 to 886 s each on 16 vCPUs (AMD EPYC, Intel Xeon)."]}